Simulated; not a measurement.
{"title": "Zn dissolved in orthorhombic MoN", "series": ["Guests in orthorhombic MoN, between the sites", "Guests in orthorhombic MoN, on the Mo site", "Guests in orthorhombic MoN, on the N site", "Zn in conducting nitrides, between the sites", "Zn in conducting nitrides, on a metal's site", "Zn in conducting nitrides, on a non-metal's site"], "method": "Plane-wave PAW DFT in our DFT code, in a neutral periodic cell of the ideal crystal, of fixed size, at 0 K, with no zero-point energy or spin–orbit coupling. The learned potential PET-OMat-S 1.0 proposed starting structures, and gives none of the values. r²SCAN relaxed them with quicker settings: a 2×2×2 k-mesh, a smearing of 0.2 eV, coarser grids, larger cores for a host's late metals, and plane waves that fade out around 390 eV. r²SCAN's energies are single points at those structures, on a 7×7×6 mesh (interpolated from a coarser one) with that cutoff at 510 eV and a search for lower electronic and magnetic states, and are extrapolated from a smearing of 0.1 eV to none. PBEsol, RPBE and optB86b-vdW gave single points on the coarse mesh, with spin only where r²SCAN has moments and with those structures stretched to each one's own lattice, and take r²SCAN's correction for the mesh.", "definitions": "A solution energy is that of putting one guest atom in the crystal, and is positive where that costs energy. The guest comes from hexagonal close-packed Zn. A removed host atom goes to a reservoir at either of two limits. Each is where the host meets that pure element (body-centred cubic Mo; N₂ gas) or, if that comes first, where the other element's vacancies cost nothing. Each method has its own limits, which are named as in r²SCAN. These are outer bounds, which ignore antisites, the host's other compounds and any that the guest would form. A relaxation volume is by how much the defect would swell the crystal at a fixed shape (which the bulk modulus also assumes), from the cell's pressure. The strain energy is roughly what that swelling would take off the solution energy, and hasn't been taken off. A route's highest saddle includes the making of any vacancy, and so is its activation energy in equilibrium, along its easiest direction. Routes and sites that aren't listed aren't compared, and may be lower.", "known_errors": "These solution energies haven't been checked against measurements. Interstitials' barriers in compounds haven't been checked against measurements. In compounds, activation energies were on average 51% off the measured ones, and 9 of 10 were too high. That misses our mark for the values. In tests, a final mesh 1.6 times as dense moved 9 solution energies by 0.03 eV on average (0.9% of their size, and 0.06 eV at most). Cells of twice the size moved 15 solution energies by 0.05 eV on average (1.4% of their size, and 0.19 eV at most). VASP in our DFT code's place moved 9 solution energies by 0.01 eV on average (0.3% of their size, and 0.03 eV at most).", "doubts": ["Some of these results are doubtful; see the notes after them."], "host": {"name": "orthorhombic MoN", "structure": "MnP type, a distortion of the NiAs stacking, as a model of the hexagonal δ phase, which is unstable at 0 K in r²SCAN", "space_group": "Pnma (62)", "r²SCAN lattice constants, Å": [5.619, 2.854, 5.016], "r²SCAN bulk modulus, GPa": 355, "supercell": "96 sites, at least 10.24 Å from their images", "formation energy, eV per atom": {"r²SCAN": -0.51, "PBEsol": -0.61, "RPBE": -0.22, "optB86b-vdW": -0.59}, "r²SCAN mean Bader charges, e": {"Mo": 1.48, "N": -1.48}, "r²SCAN chemical potentials, in eV from the pure elements'": {"Mo-rich": {"Mo": 0.0, "N": -1.03}, "N-rich": {"Mo": -1.03, "N": 0.0}}}, "sites": {"on the Mo site": {"solution energy, eV": {"against pure Mo": {"r²SCAN": 1.53, "PBEsol": 1.54, "RPBE": 1.43, "optB86b-vdW": 1.54}, "Mo-rich": {"r²SCAN": 1.53, "PBEsol": 1.54, "RPBE": 1.43, "optB86b-vdW": 1.54}, "N-rich": {"r²SCAN": 0.51, "PBEsol": 0.47, "RPBE": 0.99, "optB86b-vdW": 0.47}}, "agreement": "r²SCAN, PBEsol, RPBE and optB86b-vdW put its value against pure Mo from 1.43 to 1.54 eV, a spread of 7% of r²SCAN's value.", "in r²SCAN": {"guest's nearest atoms' distances, Å": {"N": [2.15, 2.16, 2.19, 2.2, 2.2, 2.26], "Mo": [2.76, 2.77]}, "guest's Bader charge, e": 1.16, "guest's Bader volume, Å³": 8.3, "guest's moment, μB": 0.0, "relaxation volume, Å³": -0.9, "those distances in the perfect crystal, Å": {"N": [2.15, 2.18, 2.18, 2.18, 2.18, 2.22], "Mo": [2.65, 2.65]}, "guest's distance from the site, Å": 0.13, "largest move of a host atom, Å": 0.13, "strain energy of the fixed cell, eV": 0.0, "atoms around the guest (x y z from it, Å)": "N 1.34 1.45 -0.86; N 1.35 -1.45 -0.85; N -1.32 0.00 -1.75; N -1.43 -1.44 0.85; N -1.43 1.44 0.85; N 1.51 0.00 1.69; Mo -2.75 0.00 -0.15; Mo 2.77 0.00 -0.14; Mo 0.04 1.54 2.43; Mo 0.04 -1.54 2.43; Mo 0.03 -2.93 0.12; Mo 0.03 2.93 0.12; Mo 0.05 -1.49 -2.67; Mo 0.05 1.49 -2.67"}}, "on the N site": {"solution energy, eV": {"against pure N": {"r²SCAN": 5.68, "PBEsol": 5.22, "RPBE": 4.68, "optB86b-vdW": 5.26}, "Mo-rich": {"r²SCAN": 4.65, "PBEsol": 4.01, "RPBE": 4.24, "optB86b-vdW": 4.08}, "N-rich": {"r²SCAN": 5.68, "PBEsol": 5.08, "RPBE": 4.68, "optB86b-vdW": 5.15}}, "agreement": "r²SCAN, PBEsol, RPBE and optB86b-vdW put its value against pure N from 4.68 to 5.68 eV, a spread of 18% of r²SCAN's value.", "in r²SCAN": {"guest's nearest atoms' distances, Å": {"Mo": [2.36, 2.36, 2.36, 2.37, 2.37, 2.38], "N": [2.84, 2.85, 2.86, 2.88, 2.92, 2.96]}, "guest's Bader charge, e": -0.44, "guest's Bader volume, Å³": 11.9, "guest's moment, μB": 0.0, "relaxation volume, Å³": 10.0, "those distances in the perfect crystal, Å": {"Mo": [2.15, 2.18, 2.18, 2.18, 2.18, 2.22]}, "guest's distance from the site, Å": 0.05, "largest move of a host atom, Å": 0.28, "strain energy of the fixed cell, eV": 0.12, "atoms around the guest (x y z from it, Å)": "Mo 1.58 -0.07 1.75; Mo -1.44 1.51 -1.09; Mo -1.43 -1.53 -1.10; Mo -1.42 0.02 1.90; Mo 1.57 1.59 -0.80; Mo 1.56 -1.60 -0.81; N -0.04 2.84 -0.01; N -0.03 -2.85 -0.01; N 0.14 1.42 2.48; N 0.09 -1.42 2.50; N 0.12 1.44 -2.54; N 0.12 -1.46 -2.57; N -2.66 1.44 0.78; N -2.70 -1.44 0.83; N 2.77 0.00 -1.73; N -2.84 -0.02 -1.74; N 2.96 1.41 0.82; N 2.98 -1.41 0.78"}}, "added, as an interstitial": {"solution energy, eV": {"r²SCAN": 7.79, "PBEsol": 7.19, "RPBE": 7.04, "optB86b-vdW": 7.22}, "agreement": "r²SCAN, PBEsol, RPBE and optB86b-vdW put it from 7.04 to 7.79 eV, a spread of 10% of r²SCAN's value.", "in r²SCAN": {"form": "The guest lies off the sites, 1.62 Å from the nearest.", "guest's nearest atoms' distances, Å": {"N": [1.86, 1.87, 1.88], "Mo": [2.38, 2.39, 2.4, 2.4, 2.41]}, "guest's Bader charge, e": 0.64, "guest's Bader volume, Å³": 7.4, "guest's moment, μB": 0.0, "relaxation volume, Å³": 16.0, "atoms around the guest (x y z from it, Å)": "N 0.06 1.62 -0.91; N -0.17 -0.02 1.86; N 0.08 -1.69 -0.82; Mo -1.59 -0.06 -1.76; Mo 1.43 1.59 1.05; Mo 1.41 -1.63 1.07; Mo 1.42 -0.07 -1.94; Mo -1.58 1.62 0.82; Mo -1.56 -1.66 0.80; N 2.63 -0.02 0.01; N -2.94 -0.02 -0.03; N -0.15 2.82 1.74; N -0.16 -2.91 1.74; N -0.10 -0.05 -3.39", "strain energy of the fixed cell, eV": 0.29}}}, "compared": {"Mo-rich": {"lowest of these sites": {"r²SCAN": "Mo site", "PBEsol": "Mo site", "RPBE": "Mo site", "optB86b-vdW": "Mo site"}, "each route's highest saddle over the guest on its lowest site, eV": {"as an interstitial": {"r²SCAN": 7.83, "PBEsol": 7.57, "RPBE": 7.36, "optB86b-vdW": 7.47}, "by Mo vacancies": {"r²SCAN": 3.5, "PBEsol": 4.16, "RPBE": 3.12, "optB86b-vdW": 3.98}}, "lowest of these routes": {"r²SCAN": "by Mo vacancies", "PBEsol": "by Mo vacancies", "RPBE": "by Mo vacancies", "optB86b-vdW": "by Mo vacancies"}}, "N-rich": {"lowest of these sites": {"r²SCAN": "Mo site", "PBEsol": "Mo site", "RPBE": "Mo site", "optB86b-vdW": "Mo site"}, "each route's highest saddle over the guest on its lowest site, or in a pair with a vacancy where that lies lower, eV": {"as an interstitial": {"r²SCAN": 9.33, "PBEsol": 8.89, "RPBE": 8.12, "optB86b-vdW": 8.84}, "by Mo vacancies": {"r²SCAN": 2.95, "PBEsol": 3.35, "RPBE": 3.0, "optB86b-vdW": 3.21}}, "such a pair's depth under the lowest site, with its vacancy paid for and with no clusters, eV": {"on Mo sites": {"r²SCAN": 0.47, "PBEsol": 0.26, "RPBE": 0.32, "optB86b-vdW": 0.3}}, "lowest of these routes": {"r²SCAN": "by Mo vacancies", "PBEsol": "by Mo vacancies", "RPBE": "by Mo vacancies", "optB86b-vdW": "by Mo vacancies"}}}, "notes_on_the_results": {"doubts": ["With the quicker settings the perfect supercell distorts by itself, and gains 0.07 eV. Its defects may distort it differently, so their energies are uncertain by about that much.", "The route as an interstitial has doubts, which its own record lists.", "The route by Mo vacancies has doubts, which its own record lists."]}, "run_times": ["r²SCAN relaxation of the perfect supercell, in our DFT code (96 atoms): 48 s on 16 vCPUs (AMD EPYC).", "r²SCAN single points at the full cutoff, on the fine mesh with a search for lower electronic states, and on the coarse mesh, in our DFT code (96 atoms): 607 s on 16 vCPUs (AMD EPYC).", "single points in PBEsol, RPBE, optB86b-vdW, in our DFT code (96 atoms): 63 s on 8 vCPUs (AMD EPYC).", "relaxations of a reference crystal or molecule in each functional, in our DFT code, 8 runs (1 to 8 atoms): 6 to 66 s each on 8 vCPUs (AMD EPYC).", "a search for single sites' forms with the learned potential PET-OMat-S 1.0, which only proposes structures, 2 runs (96 atoms): 54 to 61 s each on 4 vCPUs (AMD EPYC).", "r²SCAN relaxations of one site, in our DFT code, 2 runs (96 atoms): 82 to 230 s each on 8 vCPUs (Intel Xeon 6975P-C, Intel Xeon Platinum 8488C).", "r²SCAN single points at the full cutoff, on the fine mesh with a search for lower electronic states, and on the coarse mesh, in our DFT code, 9 runs (96 to 97 atoms): 31 to 39 s each on one H100.", "single points in PBEsol, RPBE, optB86b-vdW, in our DFT code, 3 runs (96 to 97 atoms): 11 to 29 s each on one H100.", "a search for forms and paths with the learned potential PET-OMat-S 1.0, which only proposes structures (97 atoms): 854 s on 8 vCPUs (Intel Xeon).", "a stretch of the search for the lowest path, which is many r²SCAN relaxations and elastic bands, in our DFT code (97 atoms): 401 s on one H100."]}